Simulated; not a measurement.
{"formula": "BaCr2O7", "space_group": "C2/c", "property": "Bader charges", "method": {"name": "r²SCAN, with Bader's analysis of the density", "program": "our DFT code", "known_error": "In our tests on over 100 crystals, our DFT code's and VASP's mean charges of an element differed by 0.01 e in the median, and by about 0.3 e at most, in perchlorates, where our DFT code's match a calculation with all the electrons."}, "notes": ["Sites are numbered by element in the order of the structure's list, and are given only where an element's atoms differ by 0.05 e or more.", "A Bader charge is not an oxidation state: in a salt it's usually smaller, and in an alloy it also counts how the atoms share the space.", "Our own script averages the atoms' charges, and gives any maximum of the density on a bond between two like atoms of a non-metal or metalloid to those atoms.", "The remaining notes are on the crystal's structure and ground state.", "In a chromate or an alkali metal's vanadate, the gap in r²SCAN can be too wide, as four were by 15 to 23% in our tests."], "values": {"mean_charges_e": {"Ba": 1.73, "Cr": 2.2, "O": -0.87}, "charges_of_unlike_sites_e": {"O1": -0.98, "O2": -0.87, "O3": -0.88, "O4": -0.79, "O5": -0.9, "O6": -0.87, "O7": -0.88, "O8": -0.91, "O9": -0.82, "O10": -0.88, "O11": -0.82, "O12": -0.82, "O13": -0.84, "O14": -0.96}, "mean_basin_volumes_Å3": {"Ba": 24.1, "Cr": 7.3, "O": 17.3}}, "structure": {"cell": {"a": 16.26, "b": 16.597, "c": 9.522, "beta": 92.77}, "sites": [["Ba", "4e", 0, 0.0378, 0.25], ["Ba", "4e", 0, 0.4572, 0.25], ["Ba", "8f", 0.2055, 0.2557, 0.2148], ["Cr", "8f", 0.0635, 0.1908, 0.9395], ["Cr", "8f", 0.082, 0.3264, 0.5402], ["Cr", "8f", 0.1712, 0.0796, 0.5009], ["Cr", "8f", 0.1935, 0.4416, 0.9935], ["O", "8f", 0.0257, 0.2465, 0.6073], ["O", "8f", 0.0414, 0.4119, 0.5783], ["O", "8f", 0.0607, 0.1692, 0.1049], ["O", "8f", 0.0653, 0.1107, 0.8476], ["O", "8f", 0.0806, 0.3199, 0.37], ["O", "8f", 0.0961, 0.0227, 0.545], ["O", "8f", 0.1366, 0.1375, 0.3748], ["O", "8f", 0.1372, 0.4021, 0.1121], ["O", "8f", 0.1382, 0.4768, 0.8647], ["O", "8f", 0.1447, 0.245, 0.9197], ["O", "8f", 0.1742, 0.3179, 0.6052], ["O", "8f", 0.2087, 0.1291, 0.633], ["O", "8f", 0.2439, 0.1249, 0.0603], ["O", "8f", 0.2473, 0.0195, 0.4298]], "relaxed_in": "r²SCAN", "starting_structure": "a measured one from the Crystallography Open Database"}, "ground_state": {"method": "r²SCAN", "program": "our DFT code", "energy_above_hull_meV_per_atom": 0, "magnetic_order": "none"}, "run_times": {"this_property": ["Our DFT code, r²SCAN single point with Bader charges (80 atoms, 30 k-points): 1.8 min on 16 vCPUs (AMD EPYC)."]}}